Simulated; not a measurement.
{"material": "Ru(0001) on Ta-ended TaN(10−11) (tungsten carbide structure)", "family": "metal films on conducting carbides and nitrides", "design": {"metal": "Ru(0001)", "substrate": "theta-TaN(10-11):Ta"}, "interface": "Ru(0001) on Ta-ended TaN(10−11) (tungsten carbide structure)", "metal_structure": "hcp", "model": "A clean film on a clean face, at 0 K. It is strained to a common cell with at least six of its atoms to a layer, and never to a smaller one or a multiple of that, even where the two lattices match, so it usually meets the face at many different sites. The work of adhesion is the work to part them, or twice the metal's surface energy if that is less. The contact angle follows from it by the Young–Dupré equation.", "method": "r²SCAN+rVV10 with PAW at 450 eV, in the DFT code. The learned potential PET-MAD searched for the face's reconstruction and the film's placing, and DFT relaxed the lowest that it found, with the ceramic's lower half held and the film's outer layers rigid. There is no dipole correction. Each material's crystal and surface energy, and an insulator's band edges, were calculated once beforehand, and aren't among this design's timed runs.", "check_against_measurements": {"summary": "The work of adhesion was compared with published wetting, mostly read at second hand (Samsonov 1980, Xiao 1996, Nicholas 1998, Frage 2002, and others). Nearly all is of liquid drops, whose works were divided by 0.78, the median ratio of the liquids' measured tensions to the calculated surface energies. Only six pairs on these crystals were scored, too few for a verdict. Changes between Ag, Cu, Co and Ni on TiN were 0.89 J/m² off, against 1.68 for predicting none. The one change of substrate was 2.7 J/m² off, against a single doubtful angle for Co on ZrN, so the least change is supported only for a change of metal. On TiN and TiC, Ag, Cu, Co and Sn came out 0.5 to 1.2 J/m² too high. Pairs that reacted in the laboratory or were disputed were left out, though some are allowed here, such as Co on TiC. The angle was not scored, and the height is unchecked. Those six are all on the rock salt structure. Two that were found later, Cu on Mo₂C and Ag on Ti₂SnC, were missed by 0.1 and 0.2 J/m². The second was calculated to wet fully, so its value is just twice silver's surface energy. The other structures are unchecked, as are films of Sb, Bi and compounds.", "properties": {"work of adhesion": {"bar": "missed, with an error in a change of 1.30 J/m² where at most 0.45 was allowed, on 4 independent changes where 8 were needed", "least_change_taken_as_resolved": "1.5 J/m²"}}}, "warnings": ["This face's ending names its highest atoms, or an ionic crystal's highest cation, which needn't make up its whole outer plane."], "work_of_adhesion_J_per_m2": 4.99, "work_to_part_J_per_m2": 4.99, "work_to_part_before_sides_relax_J_per_m2": 5.32, "work_to_part_by_PET_MAD_J_per_m2": 4.07, "contact_angle_degrees": 57, "metal_surface_energy_J_per_m2": 3.24, "ceramic_surface_energy_mean_of_both_faces_J_per_m2": 3.71, "first_layer_above_highest_ceramic_atom_angstrom": 2.26, "first_layer_to_nearest_ceramic_atom": {"Ru–N": {"least_angstrom": 2.53, "mean_angstrom": 3.1}, "Ru–Ta": {"least_angstrom": 2.48, "mean_angstrom": 2.69}}, "in_the_top_angstrom_of_a_cell_of_the_bare_face": "1 Ta and 1 N", "area_angstrom2": 90.0, "film_principal_strains": [0.0353, -0.0136], "angle_as_laid_between_film_shortest_in_plane_bond_and_face_shortest_repeat_degrees": 23.6, "k_mesh": [3, 3, 1], "crystals": ["TaN is indexed in P-6m2, with a = 2.930 Å, c = 2.880 Å, as DFT relaxed it. It started from the Crystallography Open Database's entry 1538016, which PET-MAD relaxed first."], "structure_relaxed_by_PET_MAD": {"cell_angstrom": [[-5.083, 8.212, 0.0], [-9.261, -2.737, 0.0], [0.0, 0.0, 27.578]], "elements": ["N", "N", "N", "N", "N", "N", "N", "N", "Ta", "Ta", "Ta", "Ta", "Ta", "Ta", "Ta", "Ta", "N", "N", "N", "N", "N", "N", "N", "N", "Ta", "Ta", "Ta", "Ta", "Ta", "Ta", "Ta", "Ta", "N", "N", "N", "N", "N", "N", "N", "N", "Ta", "Ta", "Ta", "Ta", "Ta", "Ta", "Ta", "Ta", "N", "N", "N", "N", "N", "N", "N", "N", "Ta", "Ta", "Ta", "Ta", "Ta", "Ta", "Ta", "Ta", "N", "N", "N", "N", "N", "N", "N", "N", "Ta", "Ta", "Ta", "Ta", "Ta", "Ta", "Ta", "Ta", "Ru", "Ru", "Ru", "Ru", "Ru", "Ru", "Ru", "Ru", "Ru", "Ru", "Ru", "Ru", "Ru", "Ru", "Ru", "Ru", "Ru", "Ru", "Ru", "Ru", "Ru", "Ru", "Ru", "Ru", "Ru", "Ru", "Ru", "Ru", "Ru", "Ru", "Ru", "Ru", "Ru", "Ru", "Ru", "Ru", "Ru", "Ru", "Ru", "Ru", "Ru", "Ru", "Ru", "Ru", "Ru", "Ru", "Ru", "Ru", "Ru", "Ru", "Ru", "Ru", "Ru", "Ru", "Ru", "Ru"], "positions_angstrom": [[-2.104, 2.368, 5.5], [-6.212, 2.368, 5.5], [-10.32, 2.368, 5.5], [-5.167, 5.105, 5.5], [-9.276, 5.105, 5.5], [-13.384, 5.105, 5.5], [-3.148, -0.37, 5.5], [-7.257, -0.37, 5.5], [-9.128, -1.223, 5.764], [-3.975, 1.514, 5.764], [-8.084, 1.514, 5.764], [-2.931, 4.251, 5.764], [-7.039, 4.251, 5.764], [-11.147, 4.251, 5.764], [-5.994, 6.988, 5.764], [-5.02, -1.223, 5.764], [-0.943, 0.358, 7.324], [-5.051, 0.358, 7.324], [-9.16, 0.358, 7.324], [-4.006, 3.095, 7.324], [-8.115, 3.095, 7.324], [-12.223, 3.095, 7.324], [-7.07, 5.832, 7.324], [-11.178, 5.832, 7.324], [-1.959, 2.314, 7.636], [-6.067, 2.314, 7.636], [-10.175, 2.314, 7.636], [-5.022, 5.051, 7.636], [-9.131, 5.051, 7.636], [-13.239, 5.051, 7.636], [-3.003, -0.423, 7.636], [-7.112, -0.423, 7.636], [-2.958, 1.129, 9.235], [-7.066, 1.129, 9.235], [-11.175, 1.129, 9.235], [-6.022, 3.866, 9.235], [-10.13, 3.866, 9.235], [-4.977, 6.603, 9.235], [-9.085, 6.603, 9.235], [-8.111, -1.608, 9.235], [-0.9, 0.347, 9.553], [-5.006, 0.349, 9.558], [-9.115, 0.347, 9.563], [-3.959, 3.077, 9.564], [-8.066, 3.074, 9.563], [-12.173, 3.073, 9.556], [-7.023, 5.812, 9.551], [-11.133, 5.816, 9.55], [-10.109, -0.842, 11.15], [-4.958, 1.89, 11.156], [-9.066, 1.886, 11.151], [-3.911, 4.616, 11.132], [-8.017, 4.621, 11.127], [-12.125, 4.631, 11.115], [-6.973, 7.373, 11.115], [-6.001, -0.84, 11.127], [-2.905, 1.112, 11.5], [-7.016, 1.104, 11.508], [-11.129, 1.104, 11.513], [-5.978, 3.847, 11.493], [-10.09, 3.852, 11.474], [-4.934, 6.585, 11.441], [-9.037, 6.589, 11.444], [-8.061, -1.619, 11.468], [-2.815, 2.65, 13.02], [-6.951, 2.668, 13.094], [-11.076, 2.666, 13.028], [-5.897, 5.393, 12.918], [-9.998, 5.39, 12.909], [-14.118, 5.372, 12.93], [-3.883, -0.109, 12.938], [-7.972, -0.094, 12.949], [-10.017, -0.887, 13.483], [-4.892, 1.897, 13.489], [-9.028, 1.943, 13.469], [-3.907, 4.67, 13.44], [-8.025, 4.648, 13.434], [-12.14, 4.607, 13.416], [-6.928, 7.305, 13.417], [-5.922, -0.923, 13.429], [-6.886, 5.45, 15.723], [-9.202, 6.729, 15.685], [-11.595, 5.508, 15.733], [-13.814, 3.946, 15.658], [-9.388, 9.416, 15.852], [-11.721, 8.204, 15.732], [-13.91, 6.724, 15.802], [-6.993, 8.233, 15.745], [-11.901, 10.926, 15.46], [-14.15, 9.336, 15.803], [-16.506, 8.202, 15.674], [-14.261, 12.129, 15.712], [-16.512, 10.9, 15.544], [-9.608, 12.087, 15.749], [-6.162, 6.819, 17.819], [-8.535, 8.083, 17.847], [-10.848, 6.834, 17.818], [-13.122, 5.351, 17.828], [-8.686, 10.862, 17.86], [-11.024, 9.575, 17.821], [-13.232, 8.107, 17.872], [-15.561, 6.846, 17.822], [-11.164, 12.262, 17.792], [-13.368, 10.852, 17.775], [-15.735, 9.556, 17.794], [-8.443, 5.386, 17.779], [-10.761, 4.059, 17.795], [-18.071, 10.859, 17.736], [-6.876, 5.391, 19.95], [-9.288, 6.759, 19.95], [-11.572, 5.391, 19.95], [-13.855, 4.022, 19.95], [-9.418, 9.496, 19.95], [-11.701, 8.128, 19.95], [-13.984, 6.759, 19.95], [-7.005, 8.128, 19.95], [-11.83, 10.865, 19.95], [-14.113, 9.496, 19.95], [-16.396, 8.128, 19.95], [-14.242, 12.234, 19.95], [-16.525, 10.865, 19.95], [-9.547, 12.234, 19.95], [-6.158, 6.759, 22.078], [-8.57, 8.128, 22.078], [-10.854, 6.759, 22.078], [-13.137, 5.391, 22.078], [-8.7, 10.865, 22.078], [-10.983, 9.496, 22.078], [-13.266, 8.128, 22.078], [-15.549, 6.759, 22.078], [-11.112, 12.234, 22.078], [-13.395, 10.865, 22.078], [-15.678, 9.496, 22.078], [-8.441, 5.391, 22.078], [-10.724, 4.022, 22.078], [-18.09, 10.865, 22.078]]}, "structure_relaxed_by_DFT": {"cell_angstrom": [[-5.083, 8.212, 0.0], [-9.261, -2.737, 0.0], [0.0, 0.0, 27.578]], "elements": ["N", "N", "N", "N", "N", "N", "N", "N", "Ta", "Ta", "Ta", "Ta", "Ta", "Ta", "Ta", "Ta", "N", "N", "N", "N", "N", "N", "N", "N", "Ta", "Ta", "Ta", "Ta", "Ta", "Ta", "Ta", "Ta", "N", "N", "N", "N", "N", "N", "N", "N", "Ta", "Ta", "Ta", "Ta", "Ta", "Ta", "Ta", "Ta", "N", "N", "N", "N", "N", "N", "N", "N", "Ta", "Ta", "Ta", "Ta", "Ta", "Ta", "Ta", "Ta", "N", "N", "N", "N", "N", "N", "N", "N", "Ta", "Ta", "Ta", "Ta", "Ta", "Ta", "Ta", "Ta", "Ru", "Ru", "Ru", "Ru", "Ru", "Ru", "Ru", "Ru", "Ru", "Ru", "Ru", "Ru", "Ru", "Ru", "Ru", "Ru", "Ru", "Ru", "Ru", "Ru", "Ru", "Ru", "Ru", "Ru", "Ru", "Ru", "Ru", "Ru", "Ru", "Ru", "Ru", "Ru", "Ru", "Ru", "Ru", "Ru", "Ru", "Ru", "Ru", "Ru", "Ru", "Ru", "Ru", "Ru", "Ru", "Ru", "Ru", "Ru", "Ru", "Ru", "Ru", "Ru", "Ru", "Ru", "Ru", "Ru"], "positions_angstrom": [[-2.104, 2.368, 5.5], [-6.212, 2.368, 5.5], [-10.32, 2.368, 5.5], [-5.167, 5.105, 5.5], [-9.276, 5.105, 5.5], [-13.384, 5.105, 5.5], [-3.148, -0.37, 5.5], [-7.257, -0.37, 5.5], [-9.128, -1.223, 5.764], [-3.975, 1.514, 5.764], [-8.084, 1.514, 5.764], [-2.931, 4.251, 5.764], [-7.039, 4.251, 5.764], [-11.147, 4.251, 5.764], [-5.994, 6.988, 5.764], [-5.02, -1.223, 5.764], [-0.943, 0.358, 7.324], [-5.051, 0.358, 7.324], [-9.16, 0.358, 7.324], [-4.006, 3.095, 7.324], [-8.115, 3.095, 7.324], [-12.223, 3.095, 7.324], [-7.07, 5.832, 7.324], [-11.178, 5.832, 7.324], [-1.959, 2.314, 7.636], [-6.067, 2.314, 7.636], [-10.175, 2.314, 7.636], [-5.022, 5.051, 7.636], [-9.131, 5.051, 7.636], [-13.239, 5.051, 7.636], [-3.003, -0.423, 7.636], [-7.112, -0.423, 7.636], [-2.958, 1.129, 9.235], [-7.066, 1.129, 9.235], [-11.175, 1.129, 9.235], [-6.022, 3.866, 9.235], [-10.13, 3.866, 9.235], [-4.977, 6.603, 9.235], [-9.085, 6.603, 9.235], [-8.111, -1.608, 9.235], [-0.903, 0.348, 9.549], [-5.009, 0.349, 9.553], [-9.117, 0.346, 9.557], [-3.962, 3.076, 9.56], [-8.072, 3.076, 9.557], [-12.179, 3.076, 9.552], [-7.028, 5.815, 9.545], [-11.137, 5.818, 9.546], [-10.109, -0.842, 11.146], [-4.953, 1.889, 11.149], [-9.065, 1.888, 11.143], [-3.911, 4.62, 11.132], [-8.019, 4.625, 11.125], [-12.128, 4.631, 11.117], [-6.977, 7.371, 11.113], [-6.001, -0.84, 11.125], [-2.903, 1.109, 11.492], [-7.014, 1.106, 11.494], [-11.126, 1.105, 11.497], [-5.976, 3.847, 11.478], [-10.09, 3.856, 11.467], [-4.936, 6.591, 11.444], [-9.038, 6.59, 11.447], [-8.059, -1.621, 11.462], [-2.813, 2.653, 12.999], [-6.949, 2.662, 13.038], [-11.085, 2.666, 12.991], [-5.908, 5.395, 12.896], [-10.003, 5.39, 12.901], [-14.125, 5.383, 12.914], [-3.885, -0.108, 12.927], [-7.981, -0.097, 12.927], [-10.02, -0.87, 13.458], [-4.9, 1.905, 13.459], [-9.036, 1.933, 13.431], [-3.913, 4.658, 13.419], [-8.011, 4.628, 13.412], [-12.127, 4.611, 13.408], [-6.929, 7.314, 13.412], [-5.937, -0.912, 13.426], [-6.907, 5.439, 15.717], [-9.209, 6.727, 15.718], [-11.604, 5.483, 15.757], [-13.788, 3.942, 15.682], [-9.379, 9.429, 15.825], [-11.687, 8.178, 15.749], [-13.897, 6.723, 15.767], [-6.986, 8.205, 15.761], [-11.894, 10.937, 15.564], [-14.132, 9.351, 15.786], [-16.502, 8.2, 15.651], [-14.241, 12.143, 15.723], [-16.491, 10.879, 15.608], [-9.586, 12.119, 15.767], [-6.144, 6.795, 17.835], [-8.538, 8.116, 17.869], [-10.844, 6.804, 17.84], [-13.127, 5.371, 17.846], [-8.693, 10.873, 17.858], [-10.995, 9.536, 17.837], [-13.243, 8.132, 17.873], [-15.547, 6.8, 17.837], [-11.139, 12.253, 17.808], [-13.385, 10.862, 17.796], [-15.705, 9.524, 17.798], [-8.443, 5.392, 17.797], [-10.732, 4.042, 17.813], [-18.089, 10.877, 17.777], [-6.872, 5.388, 19.922], [-9.284, 6.757, 19.922], [-11.567, 5.388, 19.922], [-13.85, 4.02, 19.922], [-9.413, 9.494, 19.922], [-11.696, 8.126, 19.922], [-13.979, 6.757, 19.922], [-7.001, 8.126, 19.922], [-11.825, 10.863, 19.922], [-14.108, 9.494, 19.922], [-16.391, 8.126, 19.922], [-14.237, 12.232, 19.922], [-16.52, 10.863, 19.922], [-9.542, 12.232, 19.922], [-6.154, 6.757, 22.049], [-8.566, 8.126, 22.049], [-10.849, 6.757, 22.049], [-13.132, 5.388, 22.049], [-8.695, 10.863, 22.049], [-10.978, 9.494, 22.049], [-13.261, 8.126, 22.049], [-15.544, 6.757, 22.049], [-11.107, 12.232, 22.049], [-13.39, 10.863, 22.049], [-15.673, 9.494, 22.049], [-8.437, 5.388, 22.049], [-10.72, 4.02, 22.049], [-18.086, 10.863, 22.049]]}, "run_times": ["search of a film's placings with PET-MAD (136 atoms): 61 s on 16 vCPUs (AMD EPYC).", "r²SCAN+rVV10 relaxation of a slab, 5 runs (56 to 136 atoms): 38 to 454 s each on 16 vCPUs (AMD EPYC, Intel Xeon)."]}